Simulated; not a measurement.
{"formula": "NaTlFe2Cl8", "space_group": "C2/m", "property": "band gap", "method": {"name": "HSE06, without phonons or spin–orbit coupling, but for the values that name the coupling", "program": "dft", "known_error": "In our tests on 44 magnetic insulators of 3d metals, HSE06 missed the measured gap, mostly an edge of absorption, by 0.7 eV on average, and was usually too wide."}, "notes": ["Whether the gap is direct is judged in the zone of the magnetic cell, which is twice as large as the crystal's primitive cell and folds its bands.", "Excitations within a partly filled d shell can absorb light far below this gap.", "That is with the moments along c, and is only an estimate, since a magnet's band edges may be other states in the two methods.", "The remaining notes are on the crystal's structure and ground state.", "r²SCAN+U+rVV10 can choose the wrong magnetic order, or give one to a crystal that really has none."], "structure": {"cell": {"a": 10.137, "b": 7.298, "c": 9.294, "beta": 97.72}, "sites": [["Na", "2a", 0, 0, 0], ["Tl", "2c", 0, 0, 0.5], ["Fe", "4i", 0.4045, 0, 0.226], ["Cl", "4i", 0.2703, 0, 0.0202], ["Cl", "4i", 0.3132, 0, 0.4279], ["Cl", "8j", -0.033, 0.2525, 0.7727]], "relaxed_in": "r²SCAN+U+rVV10 (U = 2.5 eV on Fe)", "starting_structure": "a calculated one from the Alexandria database"}, "values": {"band_gap_eV": 3.34, "gap_type": "indirect", "least_direct_gap_eV": 3.38, "band_gap_with_spin_orbit_eV": 3.31, "sizes_of_the_largest_moments_within_atomic_spheres_μB": {"Fe": 3.94, "Cl": 0.15}}, "ground_state": {"method": "r²SCAN+U+rVV10", "program": "dft", "energy_above_hull_meV_per_atom": 25, "band_gap_eV": 2.59, "band_gap_with_spin_orbit_eV": 2.57, "magnetic_order": "antiferromagnetic"}, "notes_on_the_results": {"notes": ["The gap with spin–orbit coupling is HSE06's, less the 0.03 eV that the coupling takes from the gap in r²SCAN+U+rVV10 on this structure."]}, "run_times": {"this_property": ["HSE06 single point with band energies (24 atoms, 12 k-points, bands at 5 k-points, spin-polarised): 55 s on 32 vCPUs (Intel Xeon)."]}}